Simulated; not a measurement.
{"formula": "La5Ir2Sn2", "space_group": "Cmce", "property": "Mössbauer parameters", "of": {"nucleus": "193Ir"}, "method": {"name": "r²SCAN", "program": "dft", "known_error": "These runs use's own PAW data, which differ from the ground state's."}, "notes": ["Spin–orbit coupling is left out, which can move the gradients at and beside Ir and Sn. In our tests it moved some heavy elements' by next to nothing, and Bi's in Bi₂Se₃ by over half."], "structure": {"cell": {"a": 16.199, "b": 8.888, "c": 7.447}, "sites": [["La", "4a", 0, 0, 0], ["La", "16g", 0.1201, 0.1795, 0.3539], ["Ir", "8f", 0, 0.1206, 0.6381], ["Sn", "8d", 0.2116, 0, 0]], "relaxed_in": "r²SCAN", "starting_structure": "a calculated one from the Alexandria database"}, "values": {"sites": {"Ir": {"isomer_shift_mm_per_s": 2.51, "quadrupole_splitting_mm_per_s": -5.61, "Vzz_1e21_V_per_m2": -35.2, "asymmetry": 0.44, "Vzz_axis": "at 87° to its shortest bond (to La)"}}}, "ground_state": {"method": "r²SCAN", "program": "dft", "energy_above_hull_meV_per_atom": 107, "magnetic_order": "none"}, "notes_on_the_results": {"notes": ["The parameters are for atoms at rest. Velocities are for the γ ray of 73 keV. The splitting has the sign of eQVzz, for the ground level's tabulated quadrupole moment Q of +751 mb (Stone, IAEA, INDC(NDS)-0833, 2021).", "By Löwdin's projections in the DFT code, Ir's d orbitals hold 8.11 electrons, and dxy + dx²−y² − (dxz + dyz)/2 − dz² is +0.02, with z along the axis of Vzz. These counts move charge from anions to cations, so they compare only between sites with like neighbours, and to about 0.03 electron. A positive imbalance makes Vzz more positive, but uneven p orbitals, which aren't counted, often outweigh it.", "The isomer shift is against Ir metal, from the density at the nucleus by a straight line that is fitted to the measured shifts of 7 sites. So few sites make the known error itself unsure, and five of them are complex ions, which we calculated in salts of our own choice."]}, "run_times": {"this_property": ["r²SCAN single point with electric field gradients (18 atoms, 360 k-points): 3.0 min on 4 vCPUs (Intel Xeon).", "r²SCAN single point with electric field gradients on a coarser k-mesh as a check (18 atoms, 160 k-points): 2.5 min on 4 vCPUs (Intel Xeon).", "r²SCAN single point (18 atoms, 160 k-points): 39 s on 16 vCPUs (Intel Xeon).", "Together these used 33 vCPU-minutes."]}}